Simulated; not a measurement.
{"formula": "NiIr3", "space_group": "R-3m", "property": "magnetic ordering temperature, exchange couplings and magnons", "method": {"name": "r²SCAN linear response, with a classical Monte Carlo", "program": "The DFT code and UppASD 6.0.2"}, "notes": ["The spins are turned slightly, with all the electrons free to relax, and the energy is mapped on E = −Σ J e·e over pairs of unit vectors, so a positive J favours parallel spins.", "The response is on a k-mesh of 2,000 points, with 52 empty bands and a smearing of 0.1 eV.", "The model leaves out anisotropy, which can hold a collinear order against a small gain.", "The Curie–Weiss temperature is much rougher than an ordering temperature, and can have the wrong sign where couplings compete.", "A coupling's neighbours are the number of such pairs that an atom of its first site has, on average.", "The values leave out spin–orbit coupling.", "The remaining notes are on the crystal's structure and ground state.", "r²SCAN can give a metal moments that are too large, or that the real one lacks, and can choose the wrong order."], "caution": "Some of these results are doubtful; see the notes after them.", "structure": {"cell": {"a": 2.693, "c": 25.709}, "sites": [["Ni", "3a", 0, 0, 0], ["Ir", "3b", 0, 0, 0.5], ["Ir", "6c", 0, 0, 0.2533]], "relaxed_in": "r²SCAN", "starting_structure": "a calculated one from the Alexandria database"}, "values": {"curie_temperature_K": null, "mean_field_temperature_K": null, "curie_weiss_temperature_K": 225, "model_keeps_the_order": false, "magnon_bandwidth_meV": null, "mean_spins_with_what_they_induce_μB": {"Ni": 0.7}, "chief_couplings": [{"pair": "Ni–Ni", "distance_Å": 2.69, "neighbours": 6, "J_meV": 8.9}, {"pair": "Ni–Ni", "distance_Å": 4.66, "neighbours": 6, "J_meV": -2.1}, {"pair": "Ni–Ni", "distance_Å": 5.39, "neighbours": 6, "J_meV": 2.6}, {"pair": "Ni–Ni", "distance_Å": 8.08, "neighbours": 6, "J_meV": 0.6}, {"pair": "Ni–Ni", "distance_Å": 9.51, "neighbours": 12, "J_meV": -0.7}, {"pair": "Ni–Ni", "distance_Å": 10.59, "neighbours": 6, "J_meV": 2.8}]}, "ground_state": {"method": "r²SCAN", "program": "dft", "energy_above_hull_meV_per_atom": 32, "magnetic_order": "ferromagnetic", "kind_of_order_is_decided_in_this_method": false}, "notes_on_the_results": {"notes": ["In this calculation it is a metal.", "All of one atom's couplings add up to: Ni +58.3 meV. The model fades them out between 7 and 14 Å, and each sum is of the faded ones, though the chief couplings are given whole.", "Cooled in UppASD, the model ends in another collinear order, 0.16 meV per spin below this order. That gain is 0.6% of the cooled state's energy. In that state the Ni–Ni pairs at 9.51 Å that are parallel in this order have a mean cosine of −1.00, and the Ni–Ni pairs at 10.59 Å that are parallel in this order have a mean cosine of −1.00.", "In a classical Monte Carlo (UppASD) the cooled state orders at 132 K, against 227 K in mean field. Since that state isn't the collinear order that was calculated, neither of its temperatures is given as a value. Couplings from small turns may not hold so far from the calculated order, so they suggest only that turning some spins would lower it. In one direction its order has next to no stiffness, since its layers or chains are hardly coupled or since couplings cancel, and a lone layer or chain of such spins never quite orders. So the Monte Carlo's figure is only an estimate: the temperature at which the order spreads across the finite sample that was simulated, or across one of its layers. Whether and where the real crystal orders would depend on its anisotropy and on quantum fluctuations, which are left out.", "The remaining notes are on the crystal's structure and ground state.", "Another structure of this formula, one from the Materials Project in space group I4/mmm, lies 14 meV per atom below the crystal.", "The magnetic order is undecided, since the lowest states are too close to rank with confidence."]}, "run_times": {"this_property": ["r²SCAN single point (4 atoms, 338 k-points, spin-polarised, light settings): 7 s on 4 vCPUs (AMD EPYC).", "r²SCAN single point with exchange couplings (4 atoms, 2,000 k-points, spin-polarised): 5.5 min on 16 vCPUs (AMD EPYC).", "UppASD, classical Heisenberg Monte Carlo temperature scan with the model's ground state (1 spin and 111 couplings per cell, supercells of some thousands of spins): 93 s on 16 vCPUs (AMD EPYC).", "Together these used 1.9 vCPU-hours."]}}